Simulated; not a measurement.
{"formula": "GaAs", "space_group": "P6_3mc", "property": "point defect", "of": {"defect": "interstitial H"}, "method": {"name": "r²SCAN supercell at one k-point, searched from several starting structures in PBEsol, corrected for its size, and set against HSE06's band edges", "program": "VASP 6.6.1, with our DFT code for the band edges and the permittivity, and pydefect 0.10.1 for the correction", "known_error": "Hydrogen's levels were 0.07 eV from measured ones on average in eight semiconductors; formation energies were 0.5 eV off for Schottky and Frenkel pairs, nearly all in halides, and a like calculation of neutral oxygen vacancies was 0.8 eV off."}, "notes": ["Charges from +1 to −1 were calculated, in a supercell of 48 atoms whose images lie 10.4 Å apart. There, at one mean-value k-point, away from Γ, VASP relaxed twelve defect structures with PBEsol, and then, with r²SCAN, the best at each charge that the defect held. A relaxation stops, often at its first step in the second functional, once it is predicted to gain under 4 meV more in the first or 8 meV in the second, and that gain is counted. One that runs out of steps may have up to 50 meV left. The size correction (after Kumagai and Oba) uses a static permittivity of 12.7 to 13.4 by axis.", "H₂ is taken as no richer than at 1000 K and 1 bar, and all else is at 0 K.", "Only the nearest neighbours are listed, so longer bonds may be left out."], "values": {"host_band_gap_eV": 1.34, "stable_charges": [1, -1], "transition_levels": [{"charges": "+1/-1", "above_valence_band_eV": 0.65, "below_conduction_band_eV": 0.7}], "formation_energy_with_fermi_level_at_valence_band_top_eV": {"+1": 1.6, "0": 2.62, "-1": 2.9}, "formation_energy_with_fermi_level_in_mid_gap_eV": 2.22, "growth_for_these_energies": {"favours_the_defect": "most", "chemical_potentials_from_elements_at_0_K_eV": {"H": -0.71}, "in_equilibrium_with": ["H₂ gas at 1000 K and 1 bar"]}, "capture_of_a_carrier": {"charge_before": 0, "captures": "hole", "zero_phonon_line_eV": 1.02, "relaxation_energy_eV": 0.39, "mean_phonon_energy_meV": 148, "huang_rhys_factor": null, "classical_barrier_to_nonradiative_capture_eV": 0.26, "emission_peak_if_radiative_eV": 0.63, "emission_width_at_300_K_eV": 0.57}}, "structure": {"cell": {"a": 3.994, "c": 6.587}, "sites": [["Ga", "2b", "1/3", "2/3", 0], ["As", "2b", "1/3", "2/3", 0.3739]], "relaxed_in": "r²SCAN", "starting_structure": "a calculated one from the Open Quantum Materials Database"}, "ground_state": {"method": "r²SCAN", "program": "our DFT code", "energy_above_hull_meV_per_atom": 11, "magnetic_order": "none"}, "notes_on_the_results": {"notes": ["Aligned by the mean electrostatic potential, HSE06's valence-band top lies 0.15 eV below r²SCAN's, and its conduction-band bottom 0.25 eV above r²SCAN's, whose gap is 0.94 eV with the supercell's settings. Unless it is said below, a deep level stays put while those edges move, so its depth changes by that edge's shift.", "The level (+1/−1) takes more than one electron at once (negative U), and there the charge 0 lies 0.37 eV higher.", "At a charge of +1, it has 1 As at 1.53 Å and 1 Ga at 1.86 Å. At a charge of −1, it has 1 Ga at 1.65 Å, and one Ga atom has moved 0.8 Å towards it.", "At a charge of 0 the defect can capture a hole from the valence-band top, which frees 1.02 eV. The atoms then move, by 3.4 amu^½ Å in mass-weighted distance, and give 0.39 eV to phonons, so the emission peaks at 0.63 eV. Of that relaxation, 0.02 eV is the correction for the cell's size, mostly for the ions' polarisation beyond it. The motion and its forces are only those within the cell. By the forces that set off that motion, the phonons' mean energy is 148 meV, and so the Huang–Rhys factor is 2.6. That makes the band 0.57 eV wide at half its height in the cold, and 0.57 eV at 300 K. The two states' parabolas cross 0.26 eV up, which is the classical barrier to capture without light. Any error in HSE06's gap passes into these energies. This capture is at the level (+1/0), 1.02 eV above the valence-band top and 0.33 eV below the conduction-band bottom. That isn't among the levels above, since the state at a charge of 0 misses being stable by 0.37 eV where it comes nearest. In that state, with one unpaired electron and 65% of the atoms' spin on one As and one Ga, it has 1 Ga at 1.64 Å and 1 As at 1.73 Å. Stiff modes rule the phonons' mean energy, and far softer ones the atoms' motion, so that Huang–Rhys factor can't be trusted. In our tests in GaN, this method's emission peaks were 0.15 to 0.9 eV too low.", "The remaining notes are on the crystal's structure and ground state.", "The crystal lies 11 meV per atom above another structure of this formula, a measured one (COD 9008845) in space group F-43m.", "At its size, the gap in r²SCAN is typically 20 to 40% too narrow, by our tests, and can be under half the real one."]}, "run_times": {"this_property": ["Our DFT code, r²SCAN single point (4 atoms, 144 k-points): 5 s on 4 vCPUs (AMD EPYC).", "Our DFT code, HSE06 single point with band energies (4 atoms, 196 k-points, bands at 1 k-point): 20 s on 16 vCPUs (AMD EPYC).", "Our DFT code, r²SCAN single point with band energies (4 atoms, 320 k-points, bands at 4 k-points): 7 s on 4 vCPUs (AMD EPYC).", "Our DFT code, r²SCAN DFPT Γ-point phonons, permittivity and Born charges with their ground state (4 atoms, 320 k-points, 1,152-point k-mesh for the density and further k-points of its own for the field's response): 88 s on 4 vCPUs (AMD EPYC).", "pydefect, finite-size charge corrections, 14 runs: 2 to 3 s each on 4 vCPUs, summing to 31 s.", "Its runs, timed or not, include those on the perfect crystal, and any on an element, but not those behind its hull of competing phases."]}}